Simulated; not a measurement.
{"formula": "SrSc2F8", "space_group": "C2/m", "property": "electric field gradients and quadrupole couplings", "method": {"name": "r²SCAN", "program": "dft", "known_error": "In our tests on 74 crystals, 83 quadrupole couplings of various elements lay typically 10% from the measured ones, and within 25% four times in five, though small ones can be far off."}, "notes": ["The gradients are for atoms at rest. Vzz is the tensor's principal value of largest size. A coupling is the size of eQVzz/h, for the isotope's tabulated quadrupole moment Q (Stone, IAEA, INDC(NDS)-0833, 2021). A site's number counts its element's sites in the structure's order.", "The remaining notes are on the crystal's structure and ground state.", "The gap of a halide in r²SCAN is typically 25 to 35% too narrow, by our tests."], "caution": "Some of these results are doubtful; see the notes after them.", "structure": {"cell": {"a": 6.547, "b": 9.784, "c": 4.026, "beta": 100.07}, "sites": [["Sr", "2a", 0, 0, 0], ["Sc", "4h", 0, 0.3237, 0.5], ["F", "4g", 0, 0.2593, 0], ["F", "4i", 0.3928, 0, 0.2216], ["F", "8j", 0.1894, 0.1388, 0.5674]], "relaxed_in": "r²SCAN", "starting_structure": "a calculated one from the Alexandria database"}, "values": {"sites": {"Sr": {"Vzz_1e21_V_per_m2": 2.43, "asymmetry": 0.54, "isotope": "87Sr", "quadrupole_coupling_size_MHz": 17.9, "highest_NQR_line_MHz": 2.92}, "Sc": {"Vzz_1e21_V_per_m2": 1.72, "asymmetry": 0.05, "Vzz_axis": "at 55° to its shortest bond (to F)", "isotope": "45Sc", "quadrupole_coupling_size_MHz": 9.17, "highest_NQR_line_MHz": 1.96}, "F1": {"Vzz_1e21_V_per_m2": 6.23, "asymmetry": 0.34}, "F2": {"Vzz_1e21_V_per_m2": -6.54, "asymmetry": 0.52}, "F3": {"Vzz_1e21_V_per_m2": 3.16, "asymmetry": 0.9}}}, "ground_state": {"method": "r²SCAN", "program": "dft", "energy_above_hull_meV_per_atom": 13, "magnetic_order": "none"}, "notes_on_the_results": {"notes": ["Where the asymmetry is near 1, Vzz's sign and axis say little."]}, "run_times": {"this_property": ["r²SCAN single point with electric field gradients (11 atoms, 324 k-points): 12 s on 4 vCPUs (AMD EPYC)."]}}